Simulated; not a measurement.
{"formula": "Rb2Ag3Cl5", "space_group": "C2/m", "property": "band gap", "method": {"name": "HSE06, without phonons or spin–orbit coupling, but for the values that name the coupling", "program": "dft", "known_error": "In our tests on 80 compounds of Cu or Ag, HSE06 missed the measured gap by 0.35 eV on average, and was usually too narrow."}, "notes": ["Coordinates of k are in the reciprocal axes of the conventional cell."], "structure": {"cell": {"a": 14.592, "b": 4.235, "c": 9.035, "beta": 112.69}, "sites": [["Rb", "4i", 0.1702, 0, 0.7099], ["Ag", "2a", 0, 0, 0], ["Ag", "4i", 0.4383, 0, 0.7398], ["Cl", "2d", 0, 0.5, 0.5], ["Cl", "4i", 0.1691, 0, 0.3293], ["Cl", "4i", 0.3831, 0, 0.0412]], "relaxed_in": "r²SCAN+rVV10", "starting_structure": "a calculated one from the Alexandria database"}, "values": {"band_gap_eV": 3.34, "gap_type": "indirect", "valence_top_at": "zone-boundary point k = (0.5, 0.5, −0.5)", "conduction_bottom_at": "Γ", "least_direct_gap_eV": 3.55, "least_direct_gap_at": "Γ", "band_gap_with_spin_orbit_eV": 3.33}, "ground_state": {"method": "r²SCAN+rVV10", "program": "dft", "energy_above_hull_meV_per_atom": 3, "band_gap_eV": 2.35, "magnetic_order": "none"}, "notes_on_the_results": {"notes": ["The gap with spin–orbit coupling is HSE06's, less the 0.01 eV that the coupling takes from the gap in r²SCAN on this structure."]}, "run_times": {"this_property": ["HSE06 single point with band energies (10 atoms, 36 k-points, bands at 3 k-points): 25 s on 16 vCPUs (Intel Xeon).", "r²SCAN single point, 2 runs (10 atoms): 8 s (36 k-points) and 19 s (144 k-points) on 4 vCPUs (Intel Xeon).", "r²SCAN single point with band energies (10 atoms, 36 k-points, bands at 99 k-points): 12 s on 16 vCPUs (Intel Xeon).", "r²SCAN single point with band energies, 2 runs (10 atoms, 36 k-points): 10 s (bands at 15 k-points) and 19 s (bands at 28 k-points) on 4 vCPUs (Intel Xeon).", "r²SCAN+SOC single point with band energies (10 atoms, 36 k-points, with a search for the band edges over many further k-points): 13 s on 16 vCPUs (Intel Xeon).", "Together these used 17 vCPU-minutes.", "Of these, the runs added for a study of the band edges with spin–orbit coupling (methods run: r²SCAN, r²SCAN+SOC) used 10 vCPU-minutes.", "A calculation may also rest on runs that weren't added for it."]}}